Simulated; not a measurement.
{"formula": "Ca2Pt4Al3", "space_group": "Cmce", "property": "optical response and colour of a metal", "method": {"name": "r²SCAN", "program": "dft", "known_error": "In our tests on 21 metals, its reflectance near 633 nm missed the measured one by 4 percentage points in the median, but by 19 to 28 in copper, TiN and AuAl₂, and in an earlier test by 38 in VN."}, "notes": ["The spectrum is that of independent particles, without local fields or spin–orbit coupling. The free electrons' damping isn't calculated, but taken as 0.1 eV. The transitions between bands are smeared by 0.1 eV, and their lifetimes, which would smooth peaks and dips, are left out.", "A reflectance is a flat surface's at normal incidence, and the colour is that of its mirror reflection in daylight. They and ε are means over polarisations. The film is free-standing and has that mean ε, and the sunlight is AM1.5G. The sphere is far smaller than the wavelength, and a value for a range is a mean over photon energy.", "The lowest plasmon is taken as the first energy at which ε₁ rises through zero with an ε₂ under 2, or under 5 if that zero is sharp. The strongest peak of energy loss can lie far higher. Over 8 eV ε₁ often grazes zero, so the plasmon can be many eV wide, and another zero could have counted. Its energy hasn't been tested against measurement."], "structure": {"cell": {"a": 5.68, "b": 15.241, "c": 7.402}, "sites": [["Ca", "8f", 0, 0.1038, 0.4086], ["Pt", "8e", 0.25, 0.4359, 0.25], ["Pt", "8f", 0, 0.1825, 0.0248], ["Al", "4a", 0, 0, 0], ["Al", "8e", 0.25, 0.2702, 0.25]], "relaxed_in": "r²SCAN", "starting_structure": "a calculated one from the Open Quantum Materials Database"}, "values": {"unscreened_plasma_energy_of_free_electrons_eV": 3.73, "least_unscreened_plasma_energy_over_polarisations_eV": 3.58, "polarisation_of_plasmon_and_onset": "none, as they are those of the mean ε", "lowest_plasmon_eV": 13.59, "interband_onset_eV": null, "reflectance_percent": {"450 nm": 48, "550 nm": 56, "633 nm": 61, "650 nm": 63}, "permittivity_at_633_nm": {"ε1": -7.8, "ε2": 14}, "interband_ε2": {"0.5 eV": 90, "0.75 eV": 71, "1 eV": 49, "1.25 eV": 30, "1.5 eV": 22, "2 eV": 13, "3 eV": 9.4, "5 eV": 5.5}, "plasmonic_quality_−ε1/ε2_at_633_nm": 0.56, "colour_CIELAB": {"L*": 80, "a*": 1, "b*": 8, "C*": 8}, "sunlight_absorbed_by_an_opaque_piece_percent": 36, "daylight_through_a_10_nm_film_percent": 33, "width_of_hyperbolic_range_eV": 0.0, "absorption_of_a_small_sphere_in_water_um2_per_um3": {"400 to 700 nm": 23, "700 to 1350 nm": 4.7}, "mean_interband_ε2_from_800_to_2500_nm": 50}, "ground_state": {"method": "r²SCAN", "program": "dft", "energy_above_hull_meV_per_atom": 9, "magnetic_order": "none"}, "notes_on_the_results": {"notes": ["The free electrons' plasma energy is 3.73 eV (3.7 along a, 3.6 along b and 3.9 along c). The mean ε₁ first rises through zero at 5.60 eV, but with an ε₂ of 5.3 that is too damped to count as a plasmon. The lowest zero that is sharp, or has little loss, is the plasmon at 13.59 eV.", "The mean ε₂ of the transitions between bands is already over 1 at 0.3 eV, the lowest energy that is looked at, so no onset is given. A clear window, in which it stays under 1 just above the plasmon, is looked for only where the plasmon lies under 5 eV.", "At 633 nm, by axis, ε is −4.0 + 14i along a, −8.5 + 14i along b and −11 + 14i along c. Depending on the polarisation, it reflects 54% along a, 63% along b and 67% along c, a contrast of 13 points.", "The absorption of a small sphere of it in water has no strong, clear peak between 0.5 and 5 eV, but rises to 74 μm² per μm³ by 5 eV. The sphere's plasmon needs ε₁ near −3.5 and a small ε₂.", "From 4.49 eV to 6.86 eV, ε₁ is negative for one polarisation and positive for another, and that is the widest of several such stretches. But to count as hyperbolic it has to be larger in size than ε₂ in both, and no such range is 0.05 eV wide. Within that stretch it comes nearest at 4.72 eV, where ε is −1.1 + 5.0i along a, 0.69 + 5.7i along b and −1.2 + 6.4i along c."]}, "run_times": {"this_property": ["r²SCAN single point with independent-particle optics (18 atoms, 192 k-points, 96-point k-mesh for the optics, 257 bands, k·p interpolation between the k-points): 65 s on 16 vCPUs (AMD EPYC)."]}}